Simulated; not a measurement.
{"formula": "Sr3Pd3Au", "space_group": "C2/m", "property": "relaxed structure and formation energy", "method": {"name": "r²SCAN", "program": "dft", "known_error": "On alloys and other crystals with few anions or none in our tests, it missed measured formation enthalpies by 0.05 eV per atom and volumes by 1.5% on average. Its competing phases and elements may have used any of our builds. Put on one zero, their energies agreed within 0.13 meV per atom in nine of ten, but about one magnetic run in fifty ended in another state."}, "notes": ["A learned potential took the relaxation's first steps, and DFT finished it. No distortion of lower symmetry was looked for, except any that an order of spins or orbitals brings, so the crystal may be unstable against one.", "The values with spin–orbit coupling rest on a further run, with no atom moved. All the others leave it out.", "The hull is built from a list of measured and predicted phases of these elements, in the same method. Most of those were relaxed by a learned potential and then loosely by DFT, which in a few left the potential's cell as it was.", "In our tests the cohesive energies of 22 transition metals missed by 0.4 eV per atom on average, and a compound carries its elements' errors in proportion.", "The states at the Fermi level are averaged over about 0.1 eV.", "A label such as Sr1 counts that element's sites, in the structure's order.", "The formation energy is relative to fcc Sr (ferromagnetic in r²SCAN, unlike the real metal; the moments lower that metal by about 8 meV per Sr atom), fcc Pd (ferromagnetic in r²SCAN, unlike the real metal; the moments lower that metal by about 10 meV per Pd atom) and fcc Au.", "Our list of phases has no other structure of this formula, so none was compared."], "values": {"formation_energy_eV_per_atom": -0.627, "energy_above_hull_meV_per_atom": 76, "cohesive_energy_eV_per_atom": 3.64, "band_gap_eV": 0.0, "states_at_fermi_level_per_eV_per_atom": 0.31, "unenhanced_sommerfeld_coefficient_mJ_per_K2_per_mol_of_atoms": 0.72, "density_g_per_cm3": 7.03, "volume_Å3_per_atom": 26.3, "magnetic_order": "none", "formation_energy_with_spin_orbit_eV_per_atom": -0.623, "band_gap_with_spin_orbit_eV": 0.0, "states_at_fermi_level_with_spin_orbit_per_eV_per_atom": 0.31, "dimensions_of_bonding": 3, "is_polar": false, "nearest_neighbours_Å": {"Pd–Pd": 2.6, "Pd–Au": 2.65, "Sr–Pd": 3.19, "Sr–Au": 3.21}, "neighbours": {"Sr1": "4 Au (2 at 3.21, 1 at 3.38 and 1 at 3.42 Å) and 7 Pd at 3.24 to 3.48 Å", "Sr2": "7 Pd at 3.19 to 3.28 Å and 6 Sr at 3.85 to 4.01 Å", "Sr3": "6 Pd (1 at 3.19, 3 at 3.22 and 2 at 3.29 Å), 2 Au at 3.22 Å and 4 Sr (1 at 3.85, 2 at 4.00 and 1 at 4.05 Å)", "Pd1": "1 Pd at 2.60 Å, 2 Au at 2.65 Å and 6 Sr at 3.19 to 3.39 Å", "Pd2": "2 Pd at 2.73 and 2.74 Å (107° apart) and 7 Sr at 3.22 to 3.28 Å", "Pd3": "1 Au at 2.71 Å, 1 Pd at 2.74 Å (Au–Pd–Pd 107°) and 7 Sr at 3.19 to 3.48 Å", "Au": "3 Pd (2 at 2.65 and 1 at 2.71 Å) and 6 Sr at 3.21 to 3.42 Å"}, "lowest_mixture_of_other_formulas": [{"formula": "Sr2PdAu", "space_group": "P2_1/m", "share_of_atoms": 0.571, "formation_energy_eV_per_atom": -0.735, "structure_is_from": "Alexandria"}, {"formula": "SrPd2", "space_group": "Fd-3m", "share_of_atoms": 0.429, "formation_energy_eV_per_atom": -0.661, "structure_is_from": "the Materials Project"}], "energy_above_that_mixture_meV_per_atom": 76}, "structure": {"cell": {"a": 11.309, "b": 4.428, "c": 15.817, "beta": 111.6}, "sites": [["Sr", "4i", 0.0667, 0, 0.399], ["Sr", "4i", 0.1006, 0, 0.9245], ["Sr", "4i", 0.2556, 0, 0.2254], ["Pd", "4i", 0.3835, 0, 0.4419], ["Pd", "4i", 0.3909, 0, 0.9248], ["Pd", "4i", 0.4609, 0, 0.7766], ["Au", "4i", 0.2439, 0, 0.6267]], "relaxed_in": "r²SCAN", "before_relaxation": {"source": "a calculated one from the Alexandria database", "space_group": "C2/m", "cell": {"a": 11.382, "b": 4.44, "c": 15.534, "beta": 109.84}, "sites": [["Sr", "4i", 0.037, 0, 0.3889], ["Sr", "4i", 0.1054, 0, 0.9243], ["Sr", "4i", 0.2438, 0, 0.2312], ["Pd", "4i", 0.3743, 0, 0.4577], ["Pd", "4i", 0.3928, 0, 0.9232], ["Pd", "4i", 0.4713, 0, 0.7725], ["Au", "4i", 0.2614, 0, 0.6137]]}}, "notes_on_the_results": {"notes": ["No lower state came from starting with parallel spins."]}, "run_times": {"relaxation_and_ground_state": ["The learned potential PET-MAD, first guess at the structure, which DFT may not use (14 atoms): 9 s on 4 vCPUs (AMD EPYC).", "r²SCAN single point (14 atoms, 36 k-points, spin-polarised): 84 s on 4 vCPUs (Intel Xeon).", "r²SCAN single point, 4 runs (14 atoms): from 16 s (120 k-points, light settings) to 36 s (288 k-points) on 16 vCPUs (Intel Xeon), summing to 1.7 min.", "r²SCAN relaxation (14 atoms, 120 k-points, 8 steps): 27 s on 16 vCPUs (Intel Xeon).", "r²SCAN single point with band energies (14 atoms, 144 k-points, bands at 215 k-points): 55 s on 16 vCPUs (Intel Xeon).", "r²SCAN single point with density of states (14 atoms, 64 k-points, 512-point k-mesh for the density of states): 29 s on 16 vCPUs (Intel Xeon).", "r²SCAN+SOC single point with density of states (14 atoms, 64 k-points, 512-point k-mesh for the density of states): 2.0 min on 16 vCPUs (Intel Xeon).", "Together these used 96 vCPU-minutes."]}}